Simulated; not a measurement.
{"formula": "La2ZnPdO6", "space_group": "R-3", "property": "relaxed structure and formation energy", "method": {"name": "r²SCAN", "program": "dft", "known_error": "On oxides and halides in our tests, it missed measured formation enthalpies by 0.07 eV per atom and volumes by 1% on average. Its competing phases and elements may have used any of our builds. Put on one zero, their energies agreed within 0.13 meV per atom in nine of ten, but about one magnetic run in fifty ended in another state."}, "notes": ["A learned potential took the relaxation's first steps, and DFT finished it. No distortion of lower symmetry was looked for, except any that an order of spins or orbitals brings, so the crystal may be unstable against one.", "The hull is built from a list of measured and predicted phases of these elements, in the same method. Most of those were relaxed by a learned potential and then loosely by DFT, which in a few left the potential's cell as it was.", "In our tests the cohesive energies of 22 transition metals missed by 0.4 eV per atom on average, and a compound carries its elements' errors in proportion.", "Through its 9 O, La shares faces with 1 Zn and 1 Pd, edges with 6 La, 3 Zn and 3 Pd, and corners with 6 La. Through its 6 O, Zn shares faces with 2 La, edges with 6 La, and corners with 6 Pd. Through its 6 O, Pd shares faces with 2 La, edges with 6 La, and corners with 6 Zn.", "The gap of an oxide of Zn, Cd, In or tetravalent Sn in r²SCAN is often half the real one."], "structure": {"cell": {"a": 5.671, "c": 13.312}, "sites": [["La", "6c", 0, 0, 0.2508], ["Zn", "3a", 0, 0, 0], ["Pd", "3b", 0, 0, 0.5], ["O", "18f", 0.006, 0.4252, 0.2501]], "relaxed_in": "r²SCAN", "before_relaxation": {"source": "a calculated one from the Alexandria database", "space_group": "R-3", "cell": {"a": 5.752, "c": 13.385}, "sites": [["La", "6c", 0, 0, 0.2518], ["Zn", "3a", 0, 0, 0], ["Pd", "3b", 0, 0, 0.5], ["O", "18f", 0.0074, 0.4174, 0.251]]}}, "values": {"formation_energy_eV_per_atom": -2.414, "energy_above_hull_meV_per_atom": 9, "cohesive_energy_eV_per_atom": 5.46, "band_gap_eV": 1.8, "gap_is_direct": true, "least_direct_gap_eV": 1.8, "density_g_per_cm3": 7.33, "volume_Å3_per_atom": 12.36, "magnetic_order": "none", "dimensions_of_bonding": 3, "is_polar": false, "nearest_neighbours_Å": {"Pd–O": 2.0, "Zn–O": 2.05, "La–O": 2.39}, "neighbours": {"La": "9 O (3 at 2.39, 3 at 2.77 and 3 at 2.82 Å) [3 more O at 3.28 Å]", "Zn": "6 O at 2.05 Å [ZnO₆ octahedron, angles 86 to 94°]", "Pd": "6 O at 2.00 Å [PdO₆ octahedron]", "O": "1 Pd at 2.00 Å, 1 Zn at 2.05 Å (Pd–O–Zn 155°) and 3 La (1 at 2.39, 1 at 2.77 and 1 at 2.82 Å)"}, "shortest_distances_of_other_pairs_Å": {"La–Pd": 3.32, "La–Zn": 3.34, "La–La": 3.94, "Zn–Pd": 3.96}, "lowest_mixture_of_other_formulas": [{"formula": "La2O2(O2)", "space_group": "C2/m", "share_of_atoms": 0.3, "formation_energy_eV_per_atom": -3.141, "structure_is_by_analogy": true}, {"formula": "La2Pd2O7", "space_group": "Fd-3m", "share_of_atoms": 0.275, "formation_energy_eV_per_atom": -2.019, "structure_is_from": "Alexandria"}, {"formula": "La2Pd2O5", "space_group": "P4_2/m", "share_of_atoms": 0.225, "formation_energy_eV_per_atom": -2.401, "structure_is_from": "the Materials Project"}, {"formula": "ZnO", "space_group": "P6_3mc", "share_of_atoms": 0.2, "formation_energy_eV_per_atom": -1.636, "structure_is_from": "the Materials Project"}], "energy_above_that_mixture_meV_per_atom": -49}, "notes_on_the_results": {"notes": ["The formation energy is relative to double hcp La, hcp Zn, fcc Pd (ferromagnetic in r²SCAN, unlike the real metal; the moments lower that metal by about 10 meV per Pd atom) and O₂ molecules.", "The crystal lies 9 meV per atom above another structure of this formula, one from Alexandria in space group P2_1/c. That structure has a formation energy of −2.423 eV per atom and 12.5 Å³ per atom, and is listed with 20 atoms in its primitive cell. On its own mesh of k-points, that structure's gap is 1.7 eV in r²SCAN.", "No moments survive from a start with parallel spins.", "The band gap is direct, at the zone-boundary point k = (0, 0.5, 1). Here k is in the reciprocal axes of the conventional cell."]}, "run_times": {"relaxation_and_ground_state": ["The learned potential PET-MAD, first guess at the structure, which DFT may not use (10 atoms): 13 s on 4 vCPUs (AMD EPYC).", "r²SCAN single point, 2 runs (10 atoms): 9 s (80 k-points, spin-polarised) and 12 s (7×7×7 k-mesh) on 4 vCPUs (AMD EPYC).", "r²SCAN relaxation (10 atoms, 80 k-points, 6 steps): 11 s on 4 vCPUs (AMD EPYC).", "r²SCAN single point with band energies, 2 runs (10 atoms, 4×4×4 k-mesh): 6 s (bands at 7 k-points) and 10 s (bands at 91 k-points) on 4 vCPUs (AMD EPYC).", "Together these used 4.1 vCPU-minutes."]}}